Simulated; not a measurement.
{"formula": "C5H13N3O5", "space_group": "P2_1", "property": "orbital make-up of the electronic states", "method": {"name": "r²SCAN+rVV10, with Löwdin's projections of the states", "program": "our DFT code", "known_error": "In our tests on 61 crystals, our DFT code and VASP agreed within 0.05 eV on a centre and 1 point on a share nine times in ten, but another choice of orbitals often changes a share by 10 to 60% of itself, and typically moves a centre by 0.1 eV, or by 0.3 for an early metal's d and 0.7 for a metal's p."}, "notes": ["Our DFT code projects the states on free atoms' orbitals, made orthogonal by Löwdin's method, and our own script averages over energy, so counts and shares are approximate.", "A shell's centre is the mean energy of the middle 80% of its filled states, over all its element's atoms, and its marks are the means around their 10% and 90% points. Its count includes its share of the bonds, so a formally empty shell has one too.", "What a shell has below the lowest energy that is counted, as in the 2s bands of N, O and F, is left out, so its count can be short.", "Energies are from the valence-band top, and states are counted down to −12 eV. A shell may have gaps between its marks, so its centre is a mean and needn't be a level. Weight in a distant band can pull a mark far out, and the centre too.", "The shares of the highest filled and the lowest empty state are means over any states that are degenerate with them. Those within 0.3 eV can differ, since a flatter band nearby can outweigh that state.", "The rest of the states lies in shells that aren't named, such as most elements' outer s, or in no orbital, as between the atoms.", "The remaining notes are on the crystal's structure and ground state.", "In a crystal of molecules, the gap in r²SCAN+rVV10 was typically 35 to 45% narrower than by G₀W₀ in our tests."], "structure": {"cell": {"a": 5.126, "b": 7.68, "c": 10.928, "beta": 99.82}, "sites": [["C", "2a", 0.0209, 0, 0.2566], ["C", "2a", 0.0637, 0.2208, 0.4937], ["C", "2a", 0.1396, 0.836, 0.2118], ["C", "2a", 0.145, 0.2835, 0.372], ["C", "2a", 0.2399, 0.1284, 0.304], ["H", "2a", -0.022, 0.3482, 0.3143], ["H", "2a", -0.0055, 0.0872, 0.8493], ["H", "2a", 0.0894, 0.4666, 0.6694], ["H", "2a", 0.1199, 0.5586, 0.8189], ["H", "2a", 0.1419, 0.1719, 0.7347], ["H", "2a", 0.2197, 0.859, 0.1272], ["H", "2a", 0.2222, 0.2417, 0.8819], ["H", "2a", 0.296, 0.7854, 0.2834], ["H", "2a", 0.33, 0.1753, 0.2266], ["H", "2a", 0.3105, 0.5224, 0.4425], ["H", "2a", 0.3973, 0.0633, 0.3679], ["H", "2a", 0.4232, 0.4493, 0.3166], ["H", "2a", 0.4702, 0.8517, 0.5489], ["O", "2a", 0.1314, 0.4105, 0.0658], ["O", "2a", 0.1814, 0.7049, 0.5058], ["O", "2a", 0.2463, 0.1835, 0.5811], ["O", "2a", 0.4797, 0.9746, 0.8303], ["O", "2a", 0.4856, 0.3234, 0.0002], ["N", "2a", 0.0668, 0.1996, 0.8149], ["N", "2a", 0.3661, 0.4107, 0.399], ["N", "2a", 0.379, 0.4034, 0.0779]], "relaxed_in": "r²SCAN+rVV10", "starting_structure": "a measured one from the Crystallography Open Database"}, "values": {"filled_shells": {"C 2p": {"electrons_per_atom": 2.7, "centre_eV": -4.69, "lower_mark_eV": -8.7, "upper_mark_eV": -2.3}, "H 1s": {"electrons_per_atom": 0.6, "centre_eV": -5.62, "lower_mark_eV": -9.7, "upper_mark_eV": -2.4}, "O 2p": {"electrons_per_atom": 4.6, "centre_eV": -2.76, "lower_mark_eV": -7.7, "upper_mark_eV": -0.3}, "N 2p": {"electrons_per_atom": 3.2, "centre_eV": -7.11, "lower_mark_eV": -8.9, "upper_mark_eV": -4.0}}, "shares_within_0.3_eV_of_the_valence_band_top_percent": {"O 2p": 94, "N 2p": 2, "C 2p": 2, "H 1s": 1, "the rest": 1}, "shares_within_0.3_eV_of_the_conduction_band_bottom_percent": {"O 2p": 55, "N 2p": 38, "H 1s": 2, "C 2p": 1, "the rest": 5}, "shares_of_the_highest_filled_state_percent": {"O 2p": 96, "N 2p": 2, "C 2p": 1, "H 1s": 1, "the rest": 1}, "shares_of_the_lowest_empty_state_percent": {"O 2p": 53, "N 2p": 36, "H 1s": 3, "C 2p": 1, "the rest": 7}}, "ground_state": {"method": "r²SCAN+rVV10", "program": "our DFT code", "energy_above_hull_meV_per_atom": 259, "magnetic_order": "none"}, "run_times": {"this_property": ["Our DFT code, r²SCAN+rVV10 single point with density of states (52 atoms, 60 k-points, 528-point k-mesh for the density of states): 2.4 min on 16 vCPUs (AMD EPYC)."]}}